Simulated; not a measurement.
{"material": "amorphous Zr₆₁Si₃₉", "nominal_atomic_percent": {"Si": 39.0, "Zr": 61.0}, "how_its_cells_were_made": "The learned potential PET-MAD-S 1.6 cooled 6 melts of about 100 atoms (starting temperature 2300 to 2700 K) at 26 to 30 K/ps, with its pressure corrected to DFT's, to 45% of their starting temperature, and then to 300 K in a few ps. VASP, in r²SCAN at one k-point, without spin, then relaxed each glass's atoms and volume at 0 K. So fast a quench leaves more disorder than a real glass has, and the composition may really crystallise or unmix.", "cell": "Number 4 of 6. One cell's values scatter about the glass's.", "atoms_in_the_cell": {"Si": 39, "Zr": 61}, "structure": {"method": "A learned potential's quench, relaxed in r²SCAN by VASP.", "cubic_cell_side_angstrom": 12.491, "positions_angstrom": {"Si": [[4.63, 8.96, 10.37], [9.27, 2.53, 7.63], [5.68, 8.61, 7.08], [7.09, 2.35, 4.26], [7.73, 8.86, 12.05], [3.78, 10.88, 2.58], [0.28, 3.84, 9.66], [3.48, 6.28, 9.62], [7.44, 1.53, 11.5], [5.97, 9.54, 3.27], [3.05, 1.69, 11.97], [8.34, 5.99, 8.34], [4.56, 5.0, 6.01], [5.5, 2.2, 2.53], [10.47, 2.25, 2.05], [2.56, 8.84, 9.19], [5.54, 11.36, 10.57], [10.92, 7.58, 10.39], [8.53, 12.36, 4.31], [11.2, 9.51, 2.81], [2.4, 9.79, 1.0], [12.32, 12.27, 11.09], [2.19, 7.99, 4.56], [4.87, 4.23, 10.01], [7.56, 11.43, 12.01], [7.27, 5.1, 0.46], [9.8, 5.38, 5.02], [1.92, 2.78, 5.67], [12.03, 4.23, 5.22], [3.42, 5.48, 1.24], [0.81, 5.29, 6.91], [0.04, 12.09, 5.61], [7.49, 6.21, 4.21], [5.44, 3.35, 7.74], [1.12, 4.63, 1.36], [0.14, 7.88, 11.97], [9.49, 5.87, 0.97], [9.12, 10.29, 7.82], [4.81, 12.37, 6.12]], "Zr": [[12.09, 7.14, 5.23], [5.37, 4.83, 3.17], [0.81, 6.63, 9.31], [5.45, 6.61, 11.6], [1.26, 9.79, 6.82], [0.72, 7.45, 2.09], [5.76, 6.2, 8.26], [1.48, 1.44, 9.76], [7.01, 1.29, 6.73], [2.97, 2.75, 2.02], [3.99, 9.99, 5.22], [8.36, 4.22, 2.76], [5.87, 12.26, 3.66], [11.32, 4.84, 2.69], [10.65, 4.91, 7.78], [9.65, 7.48, 3.34], [8.44, 7.64, 6.29], [2.8, 3.91, 8.01], [0.04, 2.36, 0.07], [1.15, 10.29, 3.55], [9.82, 2.53, 4.81], [8.57, 6.49, 10.92], [4.51, 2.47, 5.22], [5.13, 0.26, 0.55], [8.41, 10.47, 2.04], [2.38, 0.5, 7.18], [11.03, 12.27, 3.11], [11.73, 11.78, 8.35], [9.75, 10.17, 10.57], [11.75, 5.35, 11.79], [7.84, 12.34, 9.28], [7.1, 7.44, 1.8], [7.44, 4.38, 6.17], [2.26, 5.21, 4.2], [12.23, 2.26, 7.21], [9.9, 0.14, 6.55], [1.69, 0.05, 1.24], [10.72, 1.98, 9.94], [2.65, 7.68, 11.86], [5.28, 9.81, 0.44], [12.36, 10.39, 0.55], [7.1, 9.07, 9.31], [0.35, 2.17, 3.55], [2.82, 11.27, 11.04], [10.03, 0.17, 0.01], [3.83, 7.94, 2.37], [10.55, 10.04, 5.37], [2.48, 4.33, 11.34], [4.76, 1.46, 9.77], [5.26, 7.29, 4.9], [10.25, 8.34, 0.55], [2.64, 0.22, 4.26], [7.94, 1.16, 1.83], [7.12, 10.62, 5.98], [2.99, 7.11, 7.02], [4.42, 10.73, 8.25], [5.46, 3.23, 0.01], [7.54, 3.55, 9.51], [10.98, 8.37, 7.93], [0.25, 9.74, 10.02], [9.35, 3.36, 12.33]]}}, "density": {"method": "The volume that VASP's r²SCAN gave after the learned potential's quench.", "known_error": "Against 31 measured amorphous metals it was 3% high on average, and its root-mean-square error in a change was 9%.", "g_per_cm3": 5.68}, "resistivity": {"method": "Calculated by the Kubo–Greenwood formula, in r²SCAN without spin, by our plane-wave PAW DFT code, at 500 eV on a shifted 3×3×3 mesh. The formula's delta function is broadened to a half-width of 0.1 eV at 1/e of its height. The conductivity is averaged over the axes. The structure is VASP's relaxed one, with no thermal motion, so the temperature enters only by the Fermi function. Spin–orbit coupling, localisation beyond the cell, and a real sample's impurities, voids and surfaces are left out.", "known_error": "It narrowly missed our bar on 93 measured amorphous metals with under 40% of Mn, Fe and Co. It was about 10% low on average, and the root-mean-square error of the logarithm was 26% (32% among films), against 53% for one constant. By a split made afterwards, the 71 that are based on transition metals give 21% against 28%, with 83% of clearly different pairs in the right order, where our bar is 85%. All ten that measure over 300 µΩ cm came out at 0.4 to 0.7 of that. Only one of the 93 held nitrogen, and none was a boride or phosphide of an early transition metal.", "at_300_k_microohm_cm": 212.0, "at_other_broadenings_microohm_cm": {"0.05 eV": 233.0, "0.2 eV": 211.0, "0.4 eV": 208.0}, "notes_on_the_results": {"cautions": ["The ten checked alloys that were calculated at over 200 µΩ cm came out at 0.5 to 1.4 of their measured values, and mostly too low."]}}, "density_of_states": {"method": "Our sums over the same levels, in r²SCAN without spin, by our plane-wave PAW DFT code, each broadened by exp(−x²/s²) with s = 0.15 eV, and counting both spins.", "known_error": "It wasn't checked against measurements. A measured Sommerfeld coefficient is larger than the bare one, by the electrons' coupling to vibrations and spins.", "at_the_fermi_level_per_ev_and_atom": 0.65}, "run_times": ["r²SCAN ground state and Kubo–Greenwood sums in our DFT code (100 atoms): 231 s on 16 vCPUs (AMD EPYC)."]}